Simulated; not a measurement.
{"formula": "SrPtGa2Si", "space_group": "Imm2", "property": "electric field gradients and quadrupole couplings", "method": {"name": "r²SCAN", "program": "dft", "known_error": "These runs use's own PAW data, which differ from the ground state's."}, "notes": ["The gradients are for atoms at rest. Vzz is the tensor's principal value of largest size. A coupling is the size of eQVzz/h, for the isotope's tabulated quadrupole moment Q (Stone, IAEA, INDC(NDS)-0833, 2021). A site's number counts its element's sites in the structure's order.", "Spin–orbit coupling is left out, which can move the gradients at and beside Pt. In our tests it moved some heavy elements' by next to nothing, and Bi's in Bi₂Se₃ by over half.", "We haven't compared a gradient at Pt with measurement, so the known error doesn't cover it."], "caution": "Some of these results are doubtful; see the notes after them.", "structure": {"cell": {"a": 4.245, "b": 4.256, "c": 10.68}, "sites": [["Sr", "2a", 0, 0, 0], ["Pt", "2b", 0, 0.5, 0.259], ["Ga", "2a", 0, 0, 0.6152], ["Ga", "2b", 0, 0.5, 0.7481], ["Si", "2a", 0, 0, 0.376]], "relaxed_in": "r²SCAN", "starting_structure": "a calculated one from the Alexandria database"}, "values": {"sites": {"Sr": {"Vzz_1e21_V_per_m2": 0.38, "asymmetry": 0.97, "isotope": "87Sr", "quadrupole_coupling_size_MHz": 2.81, "highest_NQR_line_MHz": 0.43}, "Pt": {"Vzz_1e21_V_per_m2": 10.7, "asymmetry": 0.65, "Vzz_axis": "along a"}, "Ga1": {"Vzz_1e21_V_per_m2": 1.57, "asymmetry": 0.14, "isotope": "69Ga", "quadrupole_coupling_size_MHz": 6.51, "highest_NQR_line_MHz": 3.27}, "Ga2": {"Vzz_1e21_V_per_m2": -5.23, "asymmetry": 0.18, "isotope": "69Ga", "quadrupole_coupling_size_MHz": 21.6, "highest_NQR_line_MHz": 10.9}, "Si": {"Vzz_1e21_V_per_m2": -1.74, "asymmetry": 0.04}}}, "ground_state": {"method": "r²SCAN", "program": "dft", "energy_above_hull_meV_per_atom": 78, "magnetic_order": "none"}, "notes_on_the_results": {"notes": ["By Löwdin's projections in the DFT code, Pt's d orbitals hold 9.03 electrons, and dxy + dx²−y² − (dxz + dyz)/2 − dz² is −0.08, with z along the axis of Vzz. These counts move charge from anions to cations, so they compare only between sites with like neighbours, and to about 0.03 electron. A positive imbalance makes Vzz more positive, but uneven p orbitals, which aren't counted, often outweigh it.", "The gradient at Pt is what is left of large parts that cancel.", "At Sr, Ga1, Ga2 and Si, a coarser mesh of k-points may change the gradient by up to a quarter, or by 0.04 × 10²¹ V/m² where it is small.", "Where the asymmetry is near 1, Vzz's sign and axis say little."]}, "run_times": {"this_property": ["r²SCAN single point with electric field gradients (5 atoms, 4,000 k-points): 96 s on 4 vCPUs (Intel Xeon).", "r²SCAN single point with electric field gradients on a coarser k-mesh as a check (5 atoms, 1,944 k-points): 59 s on 4 vCPUs (Intel Xeon).", "r²SCAN single point (5 atoms, 864 k-points): 25 s on 4 vCPUs (AMD EPYC).", "Together these used 12 vCPU-minutes."]}}